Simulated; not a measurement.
{"formula": "SrMg2Cu", "space_group": "Cmcm", "property": "Bader charges", "method": {"name": "r²SCAN, with Bader's analysis of the density", "program": "our DFT code", "known_error": "In our tests on over 100 crystals, our DFT code's and VASP's mean charges of an element differed by 0.01 e in the median, and by about 0.3 e at most, in perchlorates, where our DFT code's match a calculation with all the electrons."}, "notes": ["A Bader charge is not an oxidation state: in a salt it's usually smaller, and in an alloy it also counts how the atoms share the space.", "Our own script averages the atoms' charges, and gives any maximum of the density on a bond between two like atoms of a non-metal or metalloid to those atoms.", "Electrons between the atoms, as in an electride, count as an atom's unless the density has a maximum there."], "values": {"mean_charges_e": {"Sr": 1.23, "Mg": 0.8, "Cu": -2.83}, "mean_basin_volumes_Å3": {"Sr": 22.5, "Mg": 17.1, "Cu": 44.1}}, "structure": {"cell": {"a": 4.388, "b": 11.138, "c": 8.258}, "sites": [["Sr", "4c", 0, 0.0506, 0.25], ["Mg", "8f", 0, 0.3345, 0.0598], ["Cu", "4c", 0, 0.7698, 0.25]], "relaxed_in": "r²SCAN", "starting_structure": "a calculated one from the Alexandria database"}, "ground_state": {"method": "r²SCAN", "program": "our DFT code", "energy_above_hull_meV_per_atom": 25, "magnetic_order": "none"}, "run_times": {"this_property": ["Our DFT code, r²SCAN single point with Bader charges (8 atoms, 480 k-points): 22 s on 4 vCPUs (AMD EPYC)."]}}